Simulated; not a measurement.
{"formula": "LiTaF6", "space_group": "R-3", "property": "orbital make-up of the electronic states", "method": {"name": "r²SCAN, with Löwdin's projections of the states", "program": "our DFT code", "known_error": "In our tests on 61 crystals, our DFT code and VASP agreed within 0.05 eV on a centre and 1 point on a share nine times in ten, but another choice of orbitals often changes a share by 10 to 60% of itself, and typically moves a centre by 0.1 eV, or by 0.3 for an early metal's d and 0.7 for a metal's p."}, "notes": ["Our DFT code projects the states on free atoms' orbitals, made orthogonal by Löwdin's method, and our own script averages over energy, so counts and shares are approximate.", "A shell's centre is the mean energy of the middle 80% of its filled states, over all its element's atoms, and its marks are the means around their 10% and 90% points. Its count includes its share of the bonds, so a formally empty shell has one too.", "What a shell has below the lowest energy that is counted, as in the 2s bands of N, O and F, is left out, so its count can be short.", "Energies are from the valence-band top, and states are counted down to −12 eV. A shell may have gaps between its marks, so its centre is a mean and needn't be a level. Weight in a distant band can pull a mark far out, and the centre too.", "The shares of the highest filled and the lowest empty state are means over any states that are degenerate with them. Those within 0.3 eV can differ, since a flatter band nearby can outweigh that state.", "The rest of the states lies in shells that aren't named, such as most elements' outer s, or in no orbital, as between the atoms. Most metals' empty p shells aren't projected on, so their neighbours' counts and shares take in part of that weight.", "These states are calculated without spin–orbit coupling, which would split Ta 5d.", "The remaining notes are on the crystal's structure and ground state.", "The gap of a halide in r²SCAN is typically 25 to 35% too narrow, by our tests.", "With spin–orbit coupling a gap in r²SCAN is usually too narrow, so it needn't be nearer the real one than the gap without."], "structure": {"cell": {"a": 5.205, "c": 13.618}, "sites": [["Li", "3a", 0, 0, 0], ["Ta", "3b", 0, 0, 0.5], ["F", "18f", 0.0088, 0.4023, 0.2475]], "relaxed_in": "r²SCAN", "starting_structure": "a calculated one from the Materials Project"}, "values": {"filled_shells": {"Ta 5d": {"electrons_per_atom": 2.0, "centre_eV": -2.7, "lower_mark_eV": -3.5, "upper_mark_eV": -2.0}, "F 2p": {"electrons_per_atom": 5.5, "centre_eV": -1.24, "lower_mark_eV": -3.1, "upper_mark_eV": -0.2}}, "shares_within_0.3_eV_of_the_valence_band_top_percent": {"F 2p": 100}, "shares_within_0.3_eV_of_the_conduction_band_bottom_percent": {"Ta 5d": 73, "F 2p": 22, "the rest": 5}, "shares_of_the_highest_filled_state_percent": {"F 2p": 100}, "shares_of_the_lowest_empty_state_percent": {"Ta 5d": 72, "F 2p": 21, "the rest": 7}}, "ground_state": {"method": "r²SCAN", "program": "our DFT code", "energy_above_hull_meV_per_atom": 0, "magnetic_order": "none"}, "run_times": {"this_property": ["Our DFT code, r²SCAN single point with density of states (8 atoms, 6×6×6 k-mesh, 13×13×13 k-mesh for the density of states): 8 s on 16 vCPUs (AMD EPYC)."]}}